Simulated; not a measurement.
{"formula": "Ba4Sr3Zn", "space_group": "P4/mmm", "property": "relaxed structure and formation energy", "method": {"name": "r²SCAN", "program": "dft", "known_error": "On alloys and other crystals with few anions or none in our tests, it missed measured formation enthalpies by 0.05 eV per atom and volumes by 1.5% on average. Its competing phases and elements may have used one too. Put on one zero, their energies agreed within 0.13 meV per atom in nine of ten, but about one magnetic run in fifty ended in another state."}, "notes": ["A learned potential took the relaxation's first steps, and DFT finished it. No distortion of lower symmetry was looked for, except any that an order of spins or orbitals brings, so the crystal may be unstable against one.", "The hull is built from a list of measured and predicted phases of these elements, in the same method. Most of those were relaxed by a learned potential and then loosely by DFT, which in a few left the potential's cell as it was.", "The states at the Fermi level are averaged over about 0.1 eV.", "A label such as Ba1 counts that element's sites, in the structure's order.", "Our list of phases has no other structure of this formula, so none was compared.", "r²SCAN can give a metal moments that are too large, or that the real one lacks, and can choose the wrong order."], "caution": "Some of these results are doubtful; see the notes after them.", "structure": {"cell": {"a": 4.205, "c": 24.578}, "sites": [["Ba", "2g", 0, 0, 0.1399], ["Ba", "2g", 0, 0, 0.4223], ["Sr", "1c", 0.5, 0.5, 0], ["Sr", "2h", 0.5, 0.5, 0.2782], ["Zn", "1d", 0.5, 0.5, 0.5]], "relaxed_in": "r²SCAN", "before_relaxation": {"source": "a calculated one from the Alexandria database", "space_group": "P4/mmm", "cell": {"a": 4.249, "c": 23.494}, "sites": [["Ba", "2g", 0, 0, 0.1387], ["Ba", "2g", 0, 0, 0.4178], ["Sr", "1c", 0.5, 0.5, 0], ["Sr", "2h", 0.5, 0.5, 0.2765], ["Zn", "1d", 0.5, 0.5, 0.5]]}}, "values": {"formation_energy_eV_per_atom": -0.057, "energy_above_hull_meV_per_atom": 7, "cohesive_energy_eV_per_atom": 1.93, "band_gap_eV": 0.0, "states_at_fermi_level_per_eV_per_atom": 0.71, "unenhanced_sommerfeld_coefficient_mJ_per_K2_per_mol_of_atoms": 1.68, "density_g_per_cm3": 3.35, "volume_Å3_per_atom": 54.32, "magnetic_order": "ferromagnetic", "kind_of_order_is_decided_in_this_method": false, "net_moment_μB_per_formula_unit": 0.33, "dimensions_of_bonding": 3, "is_polar": false, "nearest_neighbours_Å": {"Ba–Zn": 3.53, "Ba–Ba": 3.82, "Sr–Sr": 4.2}, "neighbours": {"Ba1": "4 Ba at 4.20 Å and 8 Sr (4 at 4.52 and 4 at 4.55 Å) [cuboctahedron]", "Ba2": "4 Zn at 3.53 Å, 5 Ba (1 at 3.82 and 4 at 4.20 Å) and 4 Sr at 4.63 Å", "Sr1": "4 Sr at 4.20 Å and 8 Ba at 4.55 Å [cuboctahedron]", "Sr2": "4 Sr at 4.20 Å and 8 Ba (4 at 4.52 and 4 at 4.63 Å) [cuboctahedron]", "Zn": "8 Ba at 3.53 Å [cube]"}, "lowest_mixture_of_other_formulas": [{"formula": "Ba2Zn", "space_group": "I4/mmm", "share_of_atoms": 0.375, "formation_energy_eV_per_atom": -0.149, "structure_is_from": "the Materials Project"}, {"formula": "BaSr17", "space_group": "C2/m", "share_of_atoms": 0.36, "formation_energy_eV_per_atom": -0.006, "structure_is_by_analogy": true}, {"formula": "Ba13Sr2", "space_group": "P-1", "share_of_atoms": 0.265, "formation_energy_eV_per_atom": -0.022, "structure_is_from": "Alexandria"}], "energy_above_that_mixture_meV_per_atom": 7}, "notes_on_the_results": {"notes": ["The formation energy is relative to bcc Ba, fcc Sr (ferromagnetic in r²SCAN, unlike the real metal; the moments lower it by about 8 meV per atom) and hcp Zn.", "The relaxed crystal is itself among the listed phases, one from Alexandria.", "The magnetic order is undecided, since a rougher run with opposed spins, which are slight within the atomic spheres, ended near or below parallel spins and wasn't followed up."]}, "run_times": {"relaxation_and_ground_state": ["The learned potential PET-MAD, first guess at the structure, which DFT may not use (8 atoms): 14 s on 4 vCPUs (Intel Xeon).", "r²SCAN single point, 10 runs: from 9 s (8 atoms, 72 k-points, light settings) to 61 s (8 atoms, 72 k-points, spin-polarised, light settings) on 4 vCPUs (AMD EPYC), summing to 6.7 min.", "r²SCAN single point, 3 runs (16 atoms, spin-polarised, light settings): from 15 s (49 k-points) to 42 s (72 k-points) on 16 vCPUs (AMD EPYC), summing to 86 s.", "r²SCAN relaxation, 3 runs (8 atoms): from 21 s (196 k-points, 4 steps) to 60 s (98 k-points, spin-polarised, 6 steps) on 16 vCPUs (AMD EPYC), summing to 2.2 min.", "r²SCAN relaxation (8 atoms, 98 k-points, 5 steps): 30 s on 4 vCPUs (AMD EPYC).", "r²SCAN single point with band energies (8 atoms, 196 k-points, bands at 75 k-points, spin-polarised): 37 s on 16 vCPUs (AMD EPYC).", "Together these used 97 vCPU-minutes."]}}